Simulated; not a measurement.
{"formula": "CsBiBeS3", "space_group": "P2_1/m", "property": "band gap", "method": {"name": "HSE06, without phonons or spin–orbit coupling, but for the values that name the coupling", "program": "dft", "known_error": "In our tests on 56 compounds of Tl, Pb or Bi, HSE06 without spin–orbit coupling missed the measured gap by 0.5 eV on average, and was usually too wide."}, "notes": ["HSE06's band edges were sought on its k-mesh, at points where the ground state's bands lie at or near their edges, and where its own levels pointed to a narrower gap. So a place that symmetry doesn't fix is usually taken from those bands, and is only rough.", "The change that spin–orbit coupling makes to the gap is from HSE06 made self-consistent with it.", "In our tests on 16 gaps under 4 eV, HSE06 with the coupling was 0.2 eV narrower than measured on average, and it can be 1 eV narrower in an ionic crystal.", "Coordinates of k are in the reciprocal axes of the conventional cell."], "structure": {"cell": {"a": 9.36, "b": 3.906, "c": 9.767, "beta": 109.79}, "sites": [["Cs", "2e", 0.232, 0.25, 0.1906], ["Bi", "2e", 0.1434, 0.25, 0.6606], ["Be", "2e", 0.6013, 0.25, 0.0747], ["S", "2e", 0.4744, 0.25, 0.8517], ["S", "2e", 0.8384, 0.25, 0.1319], ["S", "2e", 0.8445, 0.25, 0.5484]], "relaxed_in": "r²SCAN+rVV10", "starting_structure": "a calculated one from the Alexandria database"}, "values": {"band_gap_eV": 2.59, "gap_type": "indirect", "valence_top_at": "near k = (0.01, 0.21, −0.02)", "conduction_bottom_at": "zone-boundary point k = (0.5, 0, −0.5)", "least_direct_gap_eV": 2.92, "least_direct_gap_at": "zone-boundary point k = (0, 0, 0.5)", "band_gap_with_spin_orbit_eV": 2.02, "least_direct_gap_with_spin_orbit_eV": 2.16}, "ground_state": {"method": "r²SCAN+rVV10", "program": "dft", "energy_above_hull_meV_per_atom": 60, "band_gap_eV": 2.18, "band_gap_with_spin_orbit_eV": 1.64, "magnetic_order": "none"}, "run_times": {"this_property": ["HSE06 single point with band energies, 2 runs (12 atoms): 14 s (12 k-points, bands at 2 k-points) and 19 s (30 k-points, bands at 6 k-points) on 16 vCPUs (Intel Xeon).", "HSE06+SOC single point with band energies (12 atoms, 12 k-points, bands at 2 k-points): 1.9 min on 16 vCPUs (Intel Xeon).", "Together these used 40 vCPU-minutes."]}}